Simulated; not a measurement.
{"formula": "KCuCm2Se4", "space_group": "Cmcm", "property": "electric field gradients and quadrupole couplings", "method": {"name": "r²SCAN+rVV10", "program": "dft", "known_error": "In our tests on 74 crystals, none a known magnet or with a U, 83 quadrupole couplings lay typically 10% from the measured ones, but small ones can be far off, and in four salts with nearly degenerate d orbitals Fe's Mössbauer splittings were mostly 1.6 to 3 times too large."}, "notes": ["The gradients are for atoms at rest. Vzz is the tensor's principal value of largest size. A coupling is the size of eQVzz/h, for the isotope's tabulated quadrupole moment Q (Stone, IAEA, INDC(NDS)-0833, 2021). A site's number counts its element's sites in the structure's order.", "Spin–orbit coupling is left out, which can move the gradients at and beside Cm. In our tests it moved some heavy elements' by next to nothing, and Bi's in Bi₂Se₃ by over half.", "The gradients are those of the magnetic state, whose order, uneven filling of the orbitals or slight distortion can give a site a gradient or an asymmetry that the structure's symmetry forbids. Where it makes a site's atoms differ, the largest is given. An NQR line leaves out the hyperfine field of that order, which would split it.", "The remaining notes are on the crystal's structure and ground state.", "Nearly all the compounds of Cm from which the hull is built are copies of like elements' compounds, so a missing competing phase is likelier than usual.", "The gap in r²SCAN+rVV10 is typically 20 to 30% too narrow, by our tests.", "r²SCAN+rVV10 can choose the wrong magnetic order, or give one to a crystal that really has none."], "caution": "Some of these results are doubtful; see the notes after them.", "structure": {"cell": {"a": 4.144, "b": 14.106, "c": 14.38}, "sites": [["K", "4c", 0, 0.1101, 0.25], ["Cu", "4c", 0, 0.8401, 0.25], ["Cm", "8f", 0, 0.3653, 0.0637], ["Se", "4a", 0, 0, 0], ["Se", "4c", 0, 0.4351, 0.25], ["Se", "8f", 0, 0.2666, 0.6154]], "relaxed_in": "r²SCAN+rVV10", "starting_structure": "a guess, made by putting other elements into another crystal's structure, with its cell estimated from like compounds, by learned potentials and a fit to DFT's volumes"}, "values": {"sites": {"K": {"Vzz_1e21_V_per_m2": 0.63, "asymmetry": 0.01, "isotope": "39K", "quadrupole_coupling_size_MHz": 0.924, "highest_NQR_line_MHz": 0.462}, "Cu": {"Vzz_1e21_V_per_m2": 2.19, "asymmetry": 0.89, "Vzz_axis": "along c", "isotope": "63Cu", "quadrupole_coupling_size_MHz": 11.6, "highest_NQR_line_MHz": 6.54}, "Cm": {"Vzz_1e21_V_per_m2": null}, "Se1": {"Vzz_1e21_V_per_m2": -3.71, "asymmetry": 0.61}, "Se2": {"Vzz_1e21_V_per_m2": 10.6, "asymmetry": 0.48}, "Se3": {"Vzz_1e21_V_per_m2": 8.21, "asymmetry": 0.24}}}, "ground_state": {"method": "r²SCAN+rVV10", "program": "dft", "energy_above_hull_meV_per_atom": 0, "magnetic_order": "antiferromagnetic"}, "notes_on_the_results": {"notes": ["In 10²¹ V/m², Vzz comes out as +2.32 (asymmetry 0.73) at Cm. That isn't given as a value, since the f shell may be partly filled, and this calculation can't be relied on for which of its orbitals are filled.", "By Löwdin's projections, Cu's d orbitals hold 9.80 electrons, and dxy + dx²−y² − (dxz + dyz)/2 − dz² is +0.03, with z along the axis of Vzz. These counts move charge from anions to cations, so they compare only between sites with like neighbours, and to about 0.03 electron. A positive imbalance makes Vzz more positive, but uneven p orbitals, which aren't counted, often outweigh it.", "Where the asymmetry is near 1, Vzz's sign and axis say little."]}, "run_times": {"this_property": ["r²SCAN+rVV10 single point with electric field gradients (16 atoms, 96 k-points, spin-polarised): 2.4 min on 16 vCPUs (Intel Xeon).", "r²SCAN+rVV10 single point (16 atoms, 96 k-points, spin-polarised): 2.0 min on 16 vCPUs (Intel Xeon).", "Together these used 69 vCPU-minutes."]}}